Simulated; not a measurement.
{"formula": "KYbS2", "space_group": "R-3m", "property": "lattice thermal conductivity", "of": {"temperature_K": 300}, "method": {"name": "the phonons' Boltzmann equation with three-phonon, four-phonon and isotope scattering but none by electrons or spins, and wave-like tunnelling between branches, on forces from r²SCAN", "program": "The DFT code, phono3py 4.13 and FourPhonon 1.3, with our own scripts for the force constants", "known_error": "In our test on six metals, against the lattice's part in published calculations that have the electrons' scattering, three came within 15% and three were about 2 to 4 times too high, and four carbides and nitrides that we checked for their high values were 4 to 9 times too high."}, "notes": ["The conductivity is a mean over directions, for the perfect lattice as it is at 0 K, whether or not that survives to this temperature.", "The force constants were fitted to the forces in 40 randomly displaced supercells, without the long-range forces of Born charges, which need a gap.", "In r²SCAN the crystal has no gap, or one of under 0.1 eV. Heat that electrons carry, which is most of a good metal's, is left out, and so is their scattering of phonons. In our test, InAs, InSb and black phosphorus, whose calculated gaps are under 0.1 eV, came within 13% of their measured conductivities. Cu, TiC and θ-TaN came within 15% of the lattice's part in published calculations that have that scattering, but W was 4 times as high. Al was about 2 to 3.5 times as high as published even without it. TiN, HfN, TaC and NbC, which were checked for their high values, were 4 to 9 times as high as published lattice parts.", "The strongest bonds set the cubic forces' share, which says little of a loosely held atom.", "The carriers' medians are weighted by the heat that each mode carries, and that of the free path needn't be the product of the other two. These medians follow whichever modes still carry the heat, so more scattering can raise them.", "The carriers' speed along a direction is only its part that way, and the figures that name no direction are of the mean.", "Branches are counted from the lowest at each wavevector.", "The phonons' mesh has 3,969 wavevectors, and a listed mode's share of the heat is that of all its equivalent wavevectors together. The modes nearest Γ also stand for the longer waves that the mesh misses, so their shares, and those of the lowest frequencies, depend on the mesh.", "Tunnelling between branches is in the conductivity, and is left out of the shares of the heat and of the medians.", "The grains' walls are taken to scatter every phonon. The values by axis within one grain include tunnelling.", "The heat capacity and the diffusivity too are the vibrations' alone.", "The supercells' electrons are smeared by 0.2 eV, which weakens any anomaly that comes from the Fermi surface.", "Wavevectors q are in the reciprocal axes of the conventional cell.", "The values leave out spin–orbit coupling.", "The remaining notes are on the crystal's structure and ground state.", "r²SCAN binds trivalent Yb too weakly, by about 0.6 eV for each Yb atom beyond its usual error, and divalent YbCl₂ by 0.4, in our tests against measurement. It also puts Yb's filled 4f levels too high, which narrows the gap of a compound of divalent Yb or closes it.", "r²SCAN can give a metal moments that are too large, or that the real one lacks, and can choose the wrong order."], "caution": "Some of these results are doubtful; see the notes after them.", "values": {"conductivity_W_per_m_K": 6.6, "conductivity_by_axis_W_per_m_K": {"a": 8.4, "b": 8.4, "c": 3.1}, "isotopically_pure_conductivity_W_per_m_K": 6.8, "conductivity_in_100_nm_grains_W_per_m_K": 4.4, "conductivity_by_axis_within_one_100_nm_grain_W_per_m_K": {"a": 5.9, "b": 5.9, "c": 1.5}, "frequency_below_which_heat_is_carried_in_100_nm_grains_cm-1": {"50%": 70, "90%": 115}, "percent_of_heat_by_the_lowest_three_branches_in_100_nm_grains": 88, "lattice_thermal_diffusivity_mm2_per_s": 4.3, "isochoric_heat_capacity_MJ_per_m3_K": 1.55, "heat_carriers": {"median_free_path_nm": 37, "median_speed_km_per_s": 2.0, "median_lifetime_ps": 20, "percent_of_heat_capacity_that_carries_half_the_heat": 4.1}, "heat_carriers_along_the_best_direction": {"median_speed_km_per_s": 1.5, "median_lifetime_ps": 20, "percent_of_heat_capacity_that_carries_half_the_heat": 2.8}, "heat_carriers_along_the_worst_direction": {"median_speed_km_per_s": 1.6, "median_lifetime_ps": 34, "percent_of_heat_capacity_that_carries_half_the_heat": 0.25}, "frequency_below_which_heat_is_carried_cm-1": {"50%": 65, "90%": 97}, "percent_of_heat_by_frequency_cm-1": {"0 to 20": 8, "20 to 40": 15, "40 to 60": 22, "60 to 80": 30, "80 to 100": 17, "100 to 120": 3, "120 to 140": 2, "over 140": 4}, "percent_of_heat_by_branch": {"1": 30, "2": 31, "3": 30, "4": 2, "5": 2, "6": 1, "7 to 12": 3}, "modes_that_carry_the_most_heat": [{"branch": 3, "at": "q = (0, 0, 1/3)", "equivalent_wavevectors": 2, "frequency_cm-1": 20, "speed_km_per_s": 3.9, "lifetime_ps": 240, "percent_of_heat": 2.5}, {"branch": 1, "at": "q = (0, 1/21, 1/3)", "equivalent_wavevectors": 6, "frequency_cm-1": 17, "speed_km_per_s": 2.6, "lifetime_ps": 240, "percent_of_heat": 2.5}, {"branch": 3, "at": "q = (1/21, 0, 0)", "equivalent_wavevectors": 6, "frequency_cm-1": 20, "speed_km_per_s": 4.5, "lifetime_ps": 68, "percent_of_heat": 2.2}, {"branch": 2, "at": "q = (1/21, 0, 1/3)", "equivalent_wavevectors": 6, "frequency_cm-1": 17, "speed_km_per_s": 2.5, "lifetime_ps": 180, "percent_of_heat": 1.8}, {"branch": 2, "at": "q = (1/21, 0, 0)", "equivalent_wavevectors": 6, "frequency_cm-1": 12, "speed_km_per_s": 2.8, "lifetime_ps": 80, "percent_of_heat": 1.0}, {"branch": 1, "at": "q = (1/21, 0, 1/3)", "equivalent_wavevectors": 6, "frequency_cm-1": 14, "speed_km_per_s": 2.1, "lifetime_ps": 120, "percent_of_heat": 0.8}, {"branch": 3, "at": "q = (1/21, 1/7, 1/3)", "equivalent_wavevectors": 12, "frequency_cm-1": 68, "speed_km_per_s": 3.4, "lifetime_ps": 27, "percent_of_heat": 0.7}, {"branch": 3, "at": "q = (1/7, 1/21, 0)", "equivalent_wavevectors": 12, "frequency_cm-1": 68, "speed_km_per_s": 3.5, "lifetime_ps": 26, "percent_of_heat": 0.7}], "heat_capacity_weighted_anharmonic_linewidth_percent_of_frequency": 1.2, "cubic_forces_at_classical_thermal_displacements_percent_of_harmonic": 21, "four_phonon_percent_of_heat_carrying_phonons_scattering": 11, "tunnelling_percent_of_conductivity": 1}, "structure": {"cell": {"a": 4.018, "c": 21.696}, "sites": [["K", "3a", 0, 0, 0], ["Yb", "3b", 0, 0, 0.5], ["S", "6c", 0, 0, 0.2327]], "relaxed_in": "r²SCAN", "starting_structure": "a measured one from the Crystallography Open Database"}, "ground_state": {"method": "r²SCAN", "program": "dft", "energy_above_hull_meV_per_atom": 0, "magnetic_order": "antiferromagnetic"}, "notes_on_the_results": {"notes": ["Its phonons live so long that scattering by electrons, which is left out, may well dominate. So the conductivity may be several times too high, and fall too fast with temperature.", "The forces are those of the antiferromagnetic state that was calculated, at 0 K. Its spins then have less symmetry than the crystal, so the fit averages the force constants over their domains, and misses the harmonic forces by 0.7%. Heat that the spins carry is left out, and so is their scattering of phonons. That scattering would lower the lattice's part, above all where the spins are disordered.", "The conductivity would be 15% higher without four-phonon scattering, and 3% lower in the relaxation-time approximation.", "Our own correction for the longest sound waves, which phono3py's mesh samples poorly, gives 5% of the conductivity.", "By the fitted force constants, the lowest optical mode at Γ is 102 cm⁻¹, moving the atoms mostly perpendicular to c, with 80% of its kinetic energy on K and 20% on Yb; and the lowest mode of the waves that double the cell, at q = (0, 0, 3/2), is 40 cm⁻¹, moving the atoms mostly perpendicular to c, with 80% of its kinetic energy on Yb and 20% on S. Under 40 cm⁻¹ the fit can be off by tens of cm⁻¹, and can hide a weak instability. A mode can be low because its atoms are heavy, so these shares needn't show which atom is held most loosely.", "The fitted force constants give no imaginary phonon.", "Its harmonic spectrum, by frozen waves, isn't settled, since shifts of the atoms by about 0.003 Å changed the energy or the moments by more than harmonic forces allow. So its stability isn't known, and the same may have spoilt the numbers here.", "The remaining notes are on the crystal's structure and ground state.", "With an open 4f shell on Yb, the crystal may really have a gap: in our tests r²SCAN left none in NaYbS₂, to which HSE06 gave 2.2 eV."]}, "run_times": {"this_property": ["Drawing of randomly displaced supercells: 1 s on 4 vCPUs (AMD EPYC).", "r²SCAN single point, 44 runs (spin-polarised): from 68 s (64 atoms, 9 k-points) to 9.6 min (80 atoms, 36 k-points) on 16 vCPUs (AMD EPYC), summing to 2.0 h.", "phono3py and FourPhonon, phonon Boltzmann transport with three-phonon scattering and randomly sampled four-phonon processes, after a fit of force constants to given forces (4 atoms, 3,969 three-phonon q-points): 3.1 min on 16 vCPUs (Intel Xeon).", "Together these used 33 vCPU-hours."]}}